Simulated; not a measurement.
{"formula": "Ca3RhBi2", "space_group": "Pnma", "property": "orbital make-up of the electronic states", "method": {"name": "r²SCAN+rVV10, with Löwdin's projections of the states", "program": "our DFT code", "known_error": "In our tests on 61 crystals, our DFT code and VASP agreed within 0.05 eV on a centre and 1 point on a share nine times in ten, but another choice of orbitals often changes a share by 10 to 60% of itself, and typically moves a centre by 0.1 eV, or by 0.3 for an early metal's d and 0.7 for a metal's p."}, "notes": ["Our DFT code projects the states on free atoms' orbitals, made orthogonal by Löwdin's method, and our own script averages over energy, so counts and shares are approximate.", "A shell's centre is the mean energy of the middle 80% of its filled states, over all its element's atoms, and its marks are the means around their 10% and 90% points. Its count includes its share of the bonds, so a formally empty shell has one too.", "Energies are from the Fermi level, and states are counted down to −12 eV, or −17 for Bi 6s and Bi 6p. A shell may have gaps between its marks, so its centre is a mean and needn't be a level. Weight in a distant band can pull a mark far out, and the centre too.", "Densities of states are of both spins, and are converged to about 5%, except beside narrow peaks and in dips. Those at the Fermi level are averaged over about 0.1 eV, so beside a steep edge they take in its tail.", "The rest of the states lies in shells that aren't named, such as most elements' outer s, or in no orbital, as between the atoms. Most metals' empty p shells aren't projected on, so their neighbours' counts and shares take in part of that weight.", "The empty d shell of Ca is projected on for the shares, and not for the counts.", "The d shell of Ca is wide enough to take in part of the neighbours' states, so its weight at the Fermi level can be too high.", "These states are calculated without spin–orbit coupling, which would split Bi 6p."], "structure": {"cell": {"a": 12.564, "b": 4.41, "c": 12.301}, "sites": [["Ca", "4c", 0.0545, 0.25, 0.1252], ["Ca", "4c", 0.2381, 0.25, 0.7887], ["Ca", "4c", 0.3848, 0.25, 0.0417], ["Rh", "4c", 0.1254, 0.25, 0.3656], ["Bi", "4c", 0.3061, 0.25, 0.4897], ["Bi", "4c", 0.4978, 0.25, 0.8047]], "relaxed_in": "r²SCAN+rVV10", "starting_structure": "a calculated one from the Alexandria database"}, "values": {"filled_shells": {"Rh 4d": {"electrons_per_atom": 8.8, "centre_eV": -1.64, "lower_mark_eV": -3.0, "upper_mark_eV": -0.5}, "Bi 6s": {"electrons_per_atom": 1.8, "centre_eV": -10.66, "lower_mark_eV": -11.0, "upper_mark_eV": -9.1}, "Bi 6p": {"electrons_per_atom": 4.5, "centre_eV": -2.12, "lower_mark_eV": -3.6, "upper_mark_eV": -0.4}}, "states_at_the_fermi_level_per_eV_per_atom": 0.33, "mean_states_per_eV_per_atom_in_ranges_from_the_fermi_level": {"−1.5 to 0 eV": 0.9, "−0.3 to 0 eV": 0.68, "0 to 0.3 eV": 0.22, "0 to 1.5 eV": 0.32}, "shares_at_the_fermi_level_percent": {"Rh 4d": 37, "Bi 6p": 36, "Ca 3d": 19, "Bi 6s": 1, "the rest": 7}, "states_at_the_fermi_level_per_eV_per_atom_of_its_element": {"Ca 3d": 0.13, "Rh 4d": 0.73, "Bi 6s": 0.008, "Bi 6p": 0.35}}, "ground_state": {"method": "r²SCAN+rVV10", "program": "our DFT code", "energy_above_hull_meV_per_atom": 40, "magnetic_order": "none"}, "notes_on_the_results": {"notes": ["Within 1.5 eV of the Fermi level the density of states, per eV and atom and averaged over about 0.1 eV, is highest (1.52) at the lower end of that range. Within 1.5 eV of the Fermi level it is lowest (0.16) at +0.45 eV.", "The remaining notes are on the crystal's structure and ground state.", "Spin–orbit coupling takes the ground state's density of states at the Fermi level from 0.33 to 0.40 per eV per atom."]}, "run_times": {"this_property": ["Our DFT code, r²SCAN+rVV10 single point with density of states, 2 runs (24 atoms, 72 k-points, 540-point k-mesh for the density of states): 3.6 to 3.8 min each on 16 vCPUs (Intel Xeon).", "Of these, the runs added for the analysis of the shells (methods run: r²SCAN+rVV10) used 61 vCPU-minutes.", "Of these, the runs added for the analysis of the Fermi level (methods run: r²SCAN+rVV10) used 57 vCPU-minutes.", "A calculation may also rest on runs that weren't added for it."]}}